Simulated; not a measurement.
{"formula": "NiCoSnF6", "space_group": "P312", "property": "electric field gradients and quadrupole couplings", "method": {"name": "r²SCAN+U (U = 2.4 eV on Ni and 2.3 eV on Co)", "program": "our DFT code", "known_error": "In our tests on 74 crystals, none a known magnet or with a U, 83 quadrupole couplings lay typically 10% from the measured ones, but small ones can be far off, and in four salts with nearly degenerate d orbitals Fe's Mössbauer splittings were mostly 1.6 to 3 times too large."}, "notes": ["The gradients are for atoms at rest. Vzz is the tensor's principal value of largest size. A coupling is the size of eQVzz/h, for the isotope's tabulated quadrupole moment Q (Stone, IAEA, INDC(NDS)-0833, 2021).", "Spin–orbit coupling is left out, which can move the gradients at and beside Sn. In our tests it moved some heavy elements' by next to nothing, and Bi's in Bi₂Se₃ by over half.", "The gradient at Ni is less sure than the known error says. In our repeats of gradients over 0.3 × 10²¹ V/m² that passed our other checks, our DFT code's and VASP's sizes differed by over a quarter at 17 of 48 sites of Ni and 12 of 44 of Ir, against 4% of all others.", "The gradients are those of the magnetic state, whose order, uneven filling of the orbitals or slight distortion can give a site a gradient or an asymmetry that the structure's symmetry forbids. Where it makes a site's atoms differ, the largest is given. An NQR line leaves out the hyperfine field of that order, which would split it.", "The remaining notes are on the crystal's structure and ground state.", "In our tests on five chlorides and bromides, the gap in r²SCAN with a U was up to 1.5 eV too narrow. We have tested no fluoride, whose gap may be several eV too narrow.", "r²SCAN+U can choose the wrong magnetic order, or give one to a crystal that really has none."], "caution": "The crystal's structure or ground state is in some doubt; see the notes after the results.", "values": {"sites": {"Ni": {"Vzz_1e21_V_per_m2": 0.152, "asymmetry": 0.0, "isotope": "61Ni", "quadrupole_coupling_size_MHz": 0.594, "highest_NQR_line_MHz": 0.297}, "Co": {"Vzz_1e21_V_per_m2": 9.65, "asymmetry": 0.0, "Vzz_axis": "along c", "isotope": "59Co", "quadrupole_coupling_size_MHz": 98.0, "highest_NQR_line_MHz": 21.0}, "Sn": {"Vzz_1e21_V_per_m2": -2.34, "asymmetry": 0.0}, "F": {"Vzz_1e21_V_per_m2": -6.89, "asymmetry": 0.21}}}, "structure": {"cell": {"a": 5.327, "c": 5.112}, "sites": [["Ni", "1a", 0, 0, 0], ["Co", "1c", "1/3", "2/3", 0], ["Sn", "1f", "2/3", "1/3", 0.5], ["F", "6l", 0.0232, 0.3285, 0.2133]], "relaxed_in": "r²SCAN+U (U = 2.4 eV on Ni and 2.3 eV on Co)", "starting_structure": "a calculated one from the Alexandria database"}, "ground_state": {"method": "r²SCAN+U", "program": "our DFT code", "energy_above_hull_meV_per_atom": 56, "magnetic_order": "antiferromagnetic"}, "notes_on_the_results": {"notes": ["By Löwdin's projections, Co's d orbitals hold 7.19 electrons, and dxy + dx²−y² − (dxz + dyz)/2 − dz² is +0.31, with z along the axis of Vzz. These counts move charge from anions to cations, so they compare only between sites with like neighbours, and to about 0.03 electron. A positive imbalance makes Vzz more positive, but uneven p orbitals, which aren't counted, often outweigh it.", "The remaining notes are on the crystal's structure and ground state.", "The electrons with a U may settle in several states, and this is the lowest that a search found in this cell."]}, "run_times": {"this_property": ["Our DFT code, r²SCAN+U single point with electric field gradients (18 atoms, 196 k-points, spin-polarised): 19 s on 16 vCPUs (AMD EPYC).", "Our DFT code, r²SCAN+U single point (18 atoms, 196 k-points, spin-polarised): 33 s on 16 vCPUs (AMD EPYC).", "Together these used 14 vCPU-minutes."]}}